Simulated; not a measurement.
{"formula": "Sr7Ir4O19", "space_group": "P-1", "property": "infrared spectrum", "method": {"name": "r²SCAN, from the harmonic vibrations at Γ and the Born charges, with those charges from Berry phases, and with the electronic permittivity in HSE06", "program": "dft", "known_error": "In our tests of r²SCAN on 200 measured infrared and Raman lines of 41 crystals, half of the frequencies were within 1.6% and nine in ten within 7%, soft ones worst, but no intensity was compared with a measurement; none of those tests was on a magnet."}, "notes": ["In our tests HSE06's electronic permittivity was 5% below the measured one in MnO, and 7 to 25% below PBEsol+U's in four oxides.", "By symmetry, the optical modes are 42Ag, seen in Raman spectra alone; and 45Au, seen in infrared spectra alone.", "Only a few kinds of bond are examined in naming a mode's motion, so it may also stretch others.", "The lines are at their harmonic, transverse frequencies. Stability away from Γ wasn't calculated. Intensities are areas, averaged over directions and for a mole of the formula as it's written. A relative one has the largest as 100, and is null where symmetry forbids the line. Only the main shares of the kinetic energy are given.", "The values leave out spin–orbit coupling.", "The remaining notes are on the crystal's structure and ground state.", "With spin–orbit coupling a gap in r²SCAN is usually too narrow, so it needn't be nearer the real one than the gap without.", "The magnetic orders were compared without spin–orbit coupling, which is strong on Ir, and can change which is lowest.", "r²SCAN can choose the wrong magnetic order, or give one to a crystal that really has none."], "caution": "Some of these results are doubtful; see the notes after them.", "values": {"infrared_active_lines": 45, "strongest_line_cm-1": 568, "its_intensity_km_per_mol": 3489, "total_intensity_km_per_mol": 30645, "highest_polar_longitudinal_frequency_cm-1": 796, "lines": [{"frequency_cm-1": 48, "symmetry": "Au", "relative_intensity": 1, "raman_active": false, "kinetic_energy": "O 70%, Sr 21%"}, {"frequency_cm-1": 64, "symmetry": "Au", "relative_intensity": 0, "raman_active": false, "kinetic_energy": "Sr 55%, O 42%"}, {"frequency_cm-1": 71, "symmetry": "Ag", "relative_intensity": null, "raman_active": true, "kinetic_energy": "Ir 45%, Sr 29%, O 26%"}, {"frequency_cm-1": 75, "symmetry": "Au", "relative_intensity": 2, "raman_active": false, "kinetic_energy": "Sr 66%, O 31%"}, {"frequency_cm-1": 78, "symmetry": "Ag", "relative_intensity": null, "raman_active": true, "kinetic_energy": "Ir 58%, Sr 22%, O 20%"}, {"frequency_cm-1": 87, "symmetry": "Ag", "relative_intensity": null, "raman_active": true, "kinetic_energy": "Sr 58%, O 31%"}, {"frequency_cm-1": 91, "symmetry": "Ag", "relative_intensity": null, "raman_active": true, "kinetic_energy": "Sr 59%, O 22%, Ir 19%"}, {"frequency_cm-1": 94, "symmetry": "Au", "relative_intensity": 5, "raman_active": false, "kinetic_energy": "Sr 67%, O 21%"}, {"frequency_cm-1": 97, "symmetry": "Au", "relative_intensity": 5, "raman_active": false, "kinetic_energy": "Sr 73%"}, {"frequency_cm-1": 100, "symmetry": "Ag", "relative_intensity": null, "raman_active": true, "kinetic_energy": "Sr 60%, Ir 21%, O 19%"}, {"frequency_cm-1": 103, "symmetry": "Au", "relative_intensity": 4, "raman_active": false, "kinetic_energy": "Sr 68%, O 27%"}, {"frequency_cm-1": 104, "symmetry": "Au", "relative_intensity": 1, "raman_active": false, "kinetic_energy": "Sr 86%"}, {"frequency_cm-1": 105, "symmetry": "Ag", "relative_intensity": null, "raman_active": true, "kinetic_energy": "Sr 67%, Ir 21%"}, {"frequency_cm-1": 110, "symmetry": "Ag", "relative_intensity": null, "raman_active": true, "kinetic_energy": "Sr 62%, O 31%"}, {"frequency_cm-1": 110, "symmetry": "Au", "relative_intensity": 4, "raman_active": false, "kinetic_energy": "Sr 78%"}, {"frequency_cm-1": 116, "symmetry": "Au", "relative_intensity": 4, "raman_active": false, "kinetic_energy": "Sr 60%, Ir 24%, O 16%"}, {"frequency_cm-1": 123, "symmetry": "Ag", "relative_intensity": null, "raman_active": true, "kinetic_energy": "Sr 78%"}, {"frequency_cm-1": 125, "symmetry": "Ag", "relative_intensity": null, "raman_active": true, "kinetic_energy": "Sr 53%, Ir 25%, O 22%"}, {"frequency_cm-1": 130, "symmetry": "Ag", "relative_intensity": null, "raman_active": true, "kinetic_energy": "Sr 70%, Ir 16%"}, {"frequency_cm-1": 131, "symmetry": "Au", "relative_intensity": 17, "raman_active": false, "kinetic_energy": "Sr 52%, Ir 28%, O 20%"}, {"frequency_cm-1": 136, "symmetry": "Ag", "relative_intensity": null, "raman_active": true, "kinetic_energy": "Sr 41%, O 31%, Ir 28%"}, {"frequency_cm-1": 140, "symmetry": "Ag", "relative_intensity": null, "raman_active": true, "kinetic_energy": "Sr 65%, Ir 20%"}, {"frequency_cm-1": 142, "symmetry": "Au", "relative_intensity": 11, "raman_active": false, "kinetic_energy": "Sr 46%, Ir 34%, O 20%"}, {"frequency_cm-1": 143, "symmetry": "Au", "relative_intensity": 3, "raman_active": false, "kinetic_energy": "Sr 65%, O 27%"}, {"frequency_cm-1": 150, "symmetry": "Au", "relative_intensity": 7, "raman_active": false, "kinetic_energy": "Sr 77%, O 16%"}, {"frequency_cm-1": 153, "symmetry": "Au", "relative_intensity": 9, "raman_active": false, "kinetic_energy": "Sr 63%, O 20%, Ir 17%"}, {"frequency_cm-1": 154, "symmetry": "Ag", "relative_intensity": null, "raman_active": true, "kinetic_energy": "Sr 51%, Ir 28%, O 21%"}, {"frequency_cm-1": 157, "symmetry": "Ag", "relative_intensity": null, "raman_active": true, "kinetic_energy": "Sr 72%, O 15%"}, {"frequency_cm-1": 163, "symmetry": "Au", "relative_intensity": 13, "raman_active": false, "kinetic_energy": "Sr 54%, Ir 25%, O 21%"}, {"frequency_cm-1": 165, "symmetry": "Au", "relative_intensity": 4, "raman_active": false, "kinetic_energy": "Sr 52%, Ir 25%, O 23%"}, {"frequency_cm-1": 179, "symmetry": "Ag", "relative_intensity": null, "raman_active": true, "kinetic_energy": "O 40%, Sr 31%, Ir 29%"}, {"frequency_cm-1": 180, "symmetry": "Au", "relative_intensity": 1, "raman_active": false, "kinetic_energy": "Ir 48%, O 36%, Sr 15%"}, {"frequency_cm-1": 182, "symmetry": "Ag", "relative_intensity": null, "raman_active": true, "kinetic_energy": "O 48%, Ir 31%, Sr 21%"}, {"frequency_cm-1": 188, "symmetry": "Au", "relative_intensity": 3, "raman_active": false, "kinetic_energy": "Sr 59%, O 25%, Ir 15%"}, {"frequency_cm-1": 190, "symmetry": "Ag", "relative_intensity": null, "raman_active": true, "kinetic_energy": "Ir 44%, Sr 36%, O 19%"}, {"frequency_cm-1": 211, "symmetry": "Au", "relative_intensity": 0, "raman_active": false, "kinetic_energy": "O 85%"}, {"frequency_cm-1": 226, "symmetry": "Ag", "relative_intensity": null, "raman_active": true, "kinetic_energy": "O 66%, Ir 25%"}, {"frequency_cm-1": 230, "symmetry": "Ag", "relative_intensity": null, "raman_active": true, "kinetic_energy": "O 86%"}, {"frequency_cm-1": 251, "symmetry": "Au", "relative_intensity": 3, "raman_active": false, "kinetic_energy": "O 90%"}, {"frequency_cm-1": 260, "symmetry": "Au", "relative_intensity": 0, "raman_active": false, "kinetic_energy": "O 83%"}, {"frequency_cm-1": 267, "symmetry": "Ag", "relative_intensity": null, "raman_active": true, "kinetic_energy": "O 90%"}, {"frequency_cm-1": 277, "symmetry": "Au", "relative_intensity": 11, "raman_active": false, "kinetic_energy": "O 94%"}, {"frequency_cm-1": 278, "symmetry": "Ag", "relative_intensity": null, "raman_active": true, "kinetic_energy": "O 88%"}, {"frequency_cm-1": 290, "symmetry": "Au", "relative_intensity": 11, "raman_active": false, "kinetic_energy": "O 95%"}, {"frequency_cm-1": 300, "symmetry": "Ag", "relative_intensity": null, "raman_active": true, "kinetic_energy": "O 90%"}, {"frequency_cm-1": 303, "symmetry": "Ag", "relative_intensity": null, "raman_active": true, "kinetic_energy": "O 96%"}, {"frequency_cm-1": 305, "symmetry": "Au", "relative_intensity": 46, "raman_active": false, "kinetic_energy": "O 88%"}, {"frequency_cm-1": 313, "symmetry": "Au", "relative_intensity": 7, "raman_active": false, "kinetic_energy": "O 93%"}, {"frequency_cm-1": 314, "symmetry": "Ag", "relative_intensity": null, "raman_active": true, "kinetic_energy": "O 90%"}, {"frequency_cm-1": 324, "symmetry": "Au", "relative_intensity": 28, "raman_active": false, "kinetic_energy": "O 93%"}, {"frequency_cm-1": 326, "symmetry": "Au", "relative_intensity": 49, "raman_active": false, "kinetic_energy": "O 84%, Ir 15%"}, {"frequency_cm-1": 329, "symmetry": "Ag", "relative_intensity": null, "raman_active": true, "kinetic_energy": "O 93%"}, {"frequency_cm-1": 333, "symmetry": "Au", "relative_intensity": 28, "raman_active": false, "kinetic_energy": "O 91%"}, {"frequency_cm-1": 338, "symmetry": "Ag", "relative_intensity": null, "raman_active": true, "kinetic_energy": "O 88%"}, {"frequency_cm-1": 353, "symmetry": "Ag", "relative_intensity": null, "raman_active": true, "kinetic_energy": "O 88%"}, {"frequency_cm-1": 356, "symmetry": "Au", "relative_intensity": 2, "raman_active": false, "kinetic_energy": "O 87%"}, {"frequency_cm-1": 358, "symmetry": "Ag", "relative_intensity": null, "raman_active": true, "kinetic_energy": "O 97%"}, {"frequency_cm-1": 360, "symmetry": "Au", "relative_intensity": 39, "raman_active": false, "kinetic_energy": "O 86%"}, {"frequency_cm-1": 374, "symmetry": "Ag", "relative_intensity": null, "raman_active": true, "kinetic_energy": "O 95%"}, {"frequency_cm-1": 380, "symmetry": "Au", "relative_intensity": 2, "raman_active": false, "kinetic_energy": "O 96%"}, {"frequency_cm-1": 384, "symmetry": "Ag", "relative_intensity": null, "raman_active": true, "kinetic_energy": "O 94%"}, {"frequency_cm-1": 387, "symmetry": "Au", "relative_intensity": 3, "raman_active": false, "kinetic_energy": "O 97%"}, {"frequency_cm-1": 394, "symmetry": "Au", "relative_intensity": 10, "raman_active": false, "kinetic_energy": "O 96%"}, {"frequency_cm-1": 402, "symmetry": "Ag", "relative_intensity": null, "raman_active": true, "kinetic_energy": "O 98%"}, {"frequency_cm-1": 404, "symmetry": "Au", "relative_intensity": 2, "raman_active": false, "kinetic_energy": "O 93%"}, {"frequency_cm-1": 408, "symmetry": "Ag", "relative_intensity": null, "raman_active": true, "kinetic_energy": "O 95%"}, {"frequency_cm-1": 418, "symmetry": "Ag", "relative_intensity": null, "raman_active": true, "kinetic_energy": "O 95%"}, {"frequency_cm-1": 421, "symmetry": "Au", "relative_intensity": 10, "raman_active": false, "kinetic_energy": "O 95%"}, {"frequency_cm-1": 568, "symmetry": "Au", "relative_intensity": 100, "raman_active": false, "kinetic_energy": "O 96%", "motion": "stretches Ir–O"}, {"frequency_cm-1": 579, "symmetry": "Ag", "relative_intensity": null, "raman_active": true, "kinetic_energy": "O 96%", "motion": "stretches Ir–O"}, {"frequency_cm-1": 608, "symmetry": "Au", "relative_intensity": 54, "raman_active": false, "kinetic_energy": "O 95%", "motion": "stretches Ir–O"}, {"frequency_cm-1": 609, "symmetry": "Ag", "relative_intensity": null, "raman_active": true, "kinetic_energy": "O 96%", "motion": "stretches Ir–O"}, {"frequency_cm-1": 620, "symmetry": "Au", "relative_intensity": 88, "raman_active": false, "kinetic_energy": "O 95%", "motion": "stretches Ir–O"}, {"frequency_cm-1": 626, "symmetry": "Ag", "relative_intensity": null, "raman_active": true, "kinetic_energy": "O 95%", "motion": "stretches Ir–O"}, {"frequency_cm-1": 631, "symmetry": "Au", "relative_intensity": 89, "raman_active": false, "kinetic_energy": "O 95%", "motion": "stretches Ir–O"}, {"frequency_cm-1": 650, "symmetry": "Ag", "relative_intensity": null, "raman_active": true, "kinetic_energy": "O 93%", "motion": "stretches Ir–O"}, {"frequency_cm-1": 650, "symmetry": "Au", "relative_intensity": 29, "raman_active": false, "kinetic_energy": "O 95%", "motion": "stretches Ir–O"}, {"frequency_cm-1": 662, "symmetry": "Ag", "relative_intensity": null, "raman_active": true, "kinetic_energy": "O 93%", "motion": "stretches Ir–O"}, {"frequency_cm-1": 664, "symmetry": "Au", "relative_intensity": 80, "raman_active": false, "kinetic_energy": "O 94%", "motion": "stretches Ir–O"}, {"frequency_cm-1": 670, "symmetry": "Au", "relative_intensity": 44, "raman_active": false, "kinetic_energy": "O 93%", "motion": "stretches Ir–O"}, {"frequency_cm-1": 671, "symmetry": "Ag", "relative_intensity": null, "raman_active": true, "kinetic_energy": "O 94%", "motion": "stretches Ir–O"}, {"frequency_cm-1": 684, "symmetry": "Au", "relative_intensity": 25, "raman_active": false, "kinetic_energy": "O 95%", "motion": "stretches Ir–O"}, {"frequency_cm-1": 730, "symmetry": "Ag", "relative_intensity": null, "raman_active": true, "kinetic_energy": "O 91%", "motion": "stretches Ir–O"}, {"frequency_cm-1": 746, "symmetry": "Au", "relative_intensity": 6, "raman_active": false, "kinetic_energy": "O 97%", "motion": "stretches Ir–O"}, {"frequency_cm-1": 747, "symmetry": "Ag", "relative_intensity": null, "raman_active": true, "kinetic_energy": "O 100%", "motion": "stretches Ir–O"}, {"frequency_cm-1": 755, "symmetry": "Ag", "relative_intensity": null, "raman_active": true, "kinetic_energy": "O 96%", "motion": "stretches Ir–O"}, {"frequency_cm-1": 761, "symmetry": "Au", "relative_intensity": 18, "raman_active": false, "kinetic_energy": "O 100%", "motion": "stretches Ir–O"}]}, "structure": {"cell": {"a": 5.528, "b": 7.363, "c": 10.489, "alpha": 97.71, "beta": 90.8, "gamma": 111.53}, "sites": [["Sr", "1a", 0, 0, 0], ["Sr", "2i", 0.087, 0.1628, 0.6634], ["Sr", "2i", 0.2887, 0.5845, 0.9095], ["Sr", "2i", 0.3593, 0.7116, 0.5433], ["Ir", "2i", 0.1695, 0.3376, 0.2801], ["Ir", "2i", 0.4698, 0.9328, 0.179], ["O", "1d", 0.5, 0, 0], ["O", "2i", 0.0072, 0.4964, 0.663], ["O", "2i", 0.1179, 0.2138, 0.4369], ["O", "2i", 0.1248, 0.7696, 0.1323], ["O", "2i", 0.1607, 0.8851, 0.7872], ["O", "2i", 0.1849, 0.397, 0.1108], ["O", "2i", 0.3755, 0.1695, 0.2162], ["O", "2i", 0.3975, 0.2619, 0.8739], ["O", "2i", 0.4524, 0.9084, 0.3546], ["O", "2i", 0.4909, 0.5245, 0.3465]], "relaxed_in": "r²SCAN", "starting_structure": "a guess, made by putting other elements into another crystal's structure, and relaxing or resizing it with learned potentials"}, "ground_state": {"method": "r²SCAN", "program": "dft", "energy_above_hull_meV_per_atom": 0, "magnetic_order": "antiferromagnetic"}, "notes_on_the_results": {"notes": ["The second strongest line, at 631 cm⁻¹, is 89% as strong as the strongest, so a small error could make them change places.", "The Born charges, as means over directions and each element's atoms, are 2.81 for Sr, 6.15 for Ir and −2.33 for O. A line's dipole needn't follow from the mean Born charges, since their principal values run from 1.55 to 4.06 for Sr, from 4.86 to 7.10 for Ir and from −6.14 to −0.94 for O.", "The remaining notes are on the crystal's structure and ground state.", "The crystal's relaxation began in space group C2/m with 30 atoms in the primitive cell, and didn't keep that symmetry.", "The ground state's band edges weren't searched for again with spin–orbit coupling, so its gap with that may be too wide.", "Without a U, the gap in r²SCAN of a compound with moments on an open d shell can be several times too narrow."]}, "run_times": {"this_property": ["r²SCAN finite-difference Γ-point phonons with their ground state (60 atoms, 60 k-points, spin-polarised): 4.1 h on 16 vCPUs (Intel Xeon).", "r²SCAN single point with Berry-phase polarisation, 91 runs (60 atoms, 80 k-points, spin-polarised): 2.0 to 9.4 min each on 16 vCPUs, summing to 8.2 h.", "HSE06 single point (60 atoms, 12 k-points, spin-polarised): 3.6 min on 16 vCPUs (Intel Xeon).", "HSE06 DFPT permittivity and Born charges with their ground state (60 atoms, 12 k-points, further k-points of its own for the field's response, spin-polarised): 87 min on 32 vCPUs (Intel Xeon).", "Together these used 245 vCPU-hours."]}}